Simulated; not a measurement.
{"formula": "Y10IrAl3", "space_group": "P6_3/mmc", "property": "pair of antisites", "of": {"defect": "Al and Y on each other's sites", "charge": 0}, "method": {"name": "r²SCAN supercell, relaxed in a fixed cell", "program": "dft", "known_error": "It wasn't checked against measurement; in our tests larger cells changed it by up to 0.52 eV, and may change it by more where the two atoms aren't neighbours or leave their sites."}, "notes": ["Two nearby atoms of unlike elements, from among Al, Ir and Y, were exchanged in a supercell of 56 atoms that repeats every 9.6 Å, and all atoms were relaxed in the fixed cell.", "An element's sites are numbered in the order in which the structure lists them.", "The values leave out spin–orbit coupling."], "structure": {"cell": {"a": 9.643, "c": 9.621}, "sites": [["Y", "2a", 0, 0, 0], ["Y", "6h", 0.541, 0.082, 0.25], ["Y", "12k", 0.2074, 0.4148, 0.0597], ["Ir", "2c", "1/3", "2/3", 0.25], ["Al", "6h", 0.8871, 0.7742, 0.25]], "relaxed_in": "r²SCAN", "starting_structure": "a calculated one from the Materials Cloud three-dimensional crystals database, as copied in the data set Massive Atomic Diversity"}, "values": {"energy_to_exchange_two_nearby_atoms_eV": 0.76}, "ground_state": {"method": "r²SCAN", "program": "dft", "energy_above_hull_meV_per_atom": 8, "magnetic_order": "none"}, "notes_on_the_results": {"notes": ["The cheapest pair that stays exchanged is Al–Y1 (3.06 Å), whose exchange takes 0.76 eV.", "The mean distance to the atoms that were nearest to each site goes from 3.22 to 3.27 Å with Y on Al's site (3 Al and 5 Y, which end at 3.04 to 3.53 Å) and from 3.06 to 2.93 Å with Al on Y1's site (1 Y and 5 Al, which end at 2.76 to 3.04 Å).", "A learned potential (PET-OMat) gave DFT its first guesses, and found no other low minimum by pushing the atoms around this pair, leaving aside any in which it goes back. Also relaxed: Al–Ir (4.90 Å), 0.47 eV higher; Al–Y2 (3.20 Å), 0.82 eV higher; Al–Y3 (3.37 Å), 0.87 eV higher; Ir–Y3 (5.71 Å), 4.38 eV higher. Part of that comparison is only on the relaxation's coarser k-points. Ir–Y3 (2.79 Å) doesn't count, since on relaxing one of the two atoms goes back to its own site. Further pairs were relaxed only with that potential, which puts Al–Y3 (3.52 Å), Ir–Y1 (6.06 Å) and Ir–Y2 (3.47 Å) higher, though it can misrank them."]}, "run_times": {"this_property": ["The learned potential PET-OMat, relaxations of a supercell with an antisite pair, 2 runs (56 atoms): 33 s (8 defect positions) and 46 s (1 defect position) on 16 vCPUs (AMD EPYC).", "r²SCAN relaxation in a fixed cell, 11 runs (56 atoms, 18 k-points): from 56 s (4 steps) to 13 min (spin-polarised, 8 steps) on 16 vCPUs (AMD EPYC), summing to 37 min.", "r²SCAN single point, 17 runs: from 27 s (28 atoms, 6×6×6 k-mesh) to 17 min (56 atoms, 108 k-points, spin-polarised) on 16 vCPUs, summing to 93 min.", "r²SCAN single point (28 atoms, 36 k-points): 29 s on 4 vCPUs (AMD EPYC).", "Together these used 35 vCPU-hours.", "Its runs, timed or not, include those on the perfect crystal."]}}